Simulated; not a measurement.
{"formula": "Sr7CaIr2O12", "space_group": "R32", "property": "electric field gradients and quadrupole couplings", "method": {"name": "r²SCAN", "program": "dft", "known_error": "These runs use the DFT code's usual PAW data, as the ground state did."}, "notes": ["The gradients are for atoms at rest. Vzz is the tensor's principal value of largest size. A coupling is the size of eQVzz/h, for the isotope's tabulated quadrupole moment Q (Stone, IAEA, INDC(NDS)-0833, 2021). A site's number counts its element's sites in the structure's order.", "Spin–orbit coupling is left out, which can move the gradients at and beside Ir. In our tests it moved some heavy elements' by next to nothing, and Bi's in Bi₂Se₃ by over half.", "The gradient at Ir depends on how its open d shell is filled, which spin–orbit coupling, left out here, can change. In our tests on four salts of Fe with nearly degenerate d orbitals, the splittings were mostly 1.6 to 3 times too large.", "The remaining notes are on the crystal's structure and ground state.", "The magnetic orders were compared without spin–orbit coupling, which is strong on Ir, and can change which is lowest.", "r²SCAN can choose the wrong magnetic order, or give one to a crystal that really has none."], "caution": "The crystal's structure or ground state is in some doubt; see the notes after the results.", "structure": {"cell": {"a": 9.754, "c": 11.656}, "sites": [["Sr", "3a", 0, 0, 0], ["Sr", "9d", 0.3655, 0, 0], ["Sr", "9e", 0.6366, 0, 0.5], ["Ca", "3b", 0, 0, 0.5], ["Ir", "6c", 0, 0, 0.2536], ["O", "18f", 0.0251, 0.8442, 0.6434], ["O", "18f", 0.0255, 0.1833, 0.152]], "relaxed_in": "r²SCAN", "starting_structure": "a calculated one from the Materials Project"}, "values": {"sites": {"Sr1": {"Vzz_1e21_V_per_m2": -18.0, "asymmetry": 0.05, "isotope": "87Sr", "quadrupole_coupling_size_MHz": 133, "highest_NQR_line_MHz": 22.1}, "Sr2": {"Vzz_1e21_V_per_m2": -7.97, "asymmetry": 0.01, "isotope": "87Sr", "quadrupole_coupling_size_MHz": 58.8, "highest_NQR_line_MHz": 9.79}, "Sr3": {"Vzz_1e21_V_per_m2": -5.45, "asymmetry": 0.74, "isotope": "87Sr", "quadrupole_coupling_size_MHz": 40.2, "highest_NQR_line_MHz": 6.39}, "Ca": {"Vzz_1e21_V_per_m2": -5.68, "asymmetry": 0.07, "isotope": "43Ca", "quadrupole_coupling_size_MHz": 5.6, "highest_NQR_line_MHz": 1.2}, "Ir": {"Vzz_1e21_V_per_m2": -28.7, "asymmetry": 0.5, "Vzz_axis": "at 78° to its shortest bond (to O)", "isotope": "191Ir", "quadrupole_coupling_size_MHz": 566, "highest_NQR_line_MHz": 295}, "O1": {"Vzz_1e21_V_per_m2": 9.28, "asymmetry": 0.1, "isotope": "17O", "quadrupole_coupling_size_MHz": 5.75, "highest_NQR_line_MHz": 1.72}, "O2": {"Vzz_1e21_V_per_m2": 9.75, "asymmetry": 0.17, "isotope": "17O", "quadrupole_coupling_size_MHz": 6.03, "highest_NQR_line_MHz": 1.8}}}, "ground_state": {"method": "r²SCAN", "program": "dft", "energy_above_hull_meV_per_atom": 2, "magnetic_order": "ferromagnetic"}, "notes_on_the_results": {"notes": ["By Löwdin's projections in the DFT code, Ir's d orbitals hold 7.07 electrons, and dxy + dx²−y² − (dxz + dyz)/2 − dz² is −0.46, with z along the axis of Vzz. These counts move charge from anions to cations, so they compare only between sites with like neighbours, and to about 0.03 electron. A positive imbalance makes Vzz more positive, but uneven p orbitals, which aren't counted, often outweigh it.", "The gradient at Ir is less sure than the known error says.", "The gradients are those of the magnetic state, whose order, uneven filling of the orbitals or slight distortion can give a site a gradient or an asymmetry that the structure's symmetry forbids. Where it makes a site's atoms differ, the largest is given. Vzz runs from −7.97 to −7.30 at Sr2, from +7.96 to +9.28 at O1 and from +8.37 to +9.75 at O2. An NQR line leaves out the hyperfine field of that order, which would split it.", "The remaining notes are on the crystal's structure and ground state.", "A distortion to a lower symmetry strains the crystal by up to 0.8% and shifts atoms by up to 0.04 Å, which is averaged out in the structure that is given.", "Without a U, the gap in r²SCAN of a compound with moments on an open d shell can be several times too narrow.", "We don't give the band gap with spin–orbit coupling, which is in doubt."]}, "run_times": {"this_property": ["r²SCAN single point with electric field gradients (22 atoms, 128 k-points, spin-polarised): 8.4 min on 4 vCPUs (Intel Xeon).", "r²SCAN single point (22 atoms, 128 k-points, spin-polarised): 83 s on 16 vCPUs (AMD EPYC).", "Together these used 56 vCPU-minutes."]}}